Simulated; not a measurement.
{"formula": "Y2AlCrO6", "space_group": "P2_1/c", "property": "magnetic ordering temperature, exchange couplings and magnons", "method": {"name": "r²SCAN+U (U = 1 eV on Cr) fit to collinear orders' energies, with a classical Monte Carlo", "program": "The DFT code and UppASD 6.0.2", "known_error": "On oxides and fluorides with a U it was mostly too low, and came within a quarter of the measured ordering temperature for 7 of 9 in our first test but only 1 of 11 in a second, where it gave 0.1 to 2 times the measured one, and it was far too high for a ferromagnetic iodide."}, "notes": ["These values belong to the calculated collinear order, which may well not be the real one, and another order would have others.", "The couplings are from the energies of collinear orders, with the relaxed crystal held. 18 runs were made, in cells of up to 40 atoms. The k-meshes have 24 to 48 points.", "The Curie–Weiss temperature is much rougher than an ordering temperature, and can have the wrong sign where couplings compete.", "A coupling's neighbours are the number of such pairs that an atom of its first site has, on average.", "With the same couplings, quantum spins S would have mean-field and Curie–Weiss temperatures (S + 1)/S times as large as these classical ones.", "With a U the couplings and magnons may still be too strong. Classical spins order too low, which can hide that in the temperature.", "The remaining notes are on the crystal's structure and ground state.", "In our tests on oxides, the gap in r²SCAN with a U missed measured ones by 0.5 eV on average, and was about as often too wide as too narrow.", "r²SCAN+U can choose the wrong magnetic order, or give one to a crystal that really has none."], "caution": "Some of these results are doubtful; see the notes after them.", "values": {"neel_temperature_K": null, "mean_field_temperature_K": 3.5, "curie_weiss_temperature_K": 0.57, "model_keeps_the_order": null, "magnon_bandwidth_meV": null, "mean_spins_with_what_they_induce_μB": {"Cr": 3.0}, "chief_couplings": [{"pair": "Cr–Cr", "distance_Å": 5.22, "neighbours": 2, "spins": "parallel", "J_meV": 0.22}, {"pair": "Cr–Cr", "distance_Å": 5.3, "neighbours": 4, "spins": "half opposed", "J_meV": 0.05}, {"pair": "Cr–Cr", "distance_Å": 5.3, "neighbours": 4, "spins": "half opposed", "J_meV": 0.0}, {"pair": "Cr–Cr", "distance_Å": 5.44, "neighbours": 2, "spins": "opposed", "J_meV": -0.19}, {"pair": "Cr–Cr", "distance_Å": 7.53, "neighbours": 2, "spins": "opposed", "J_meV": -0.05}]}, "structure": {"cell": {"a": 5.217, "b": 5.436, "c": 9.102, "beta": 124.91}, "sites": [["Y", "4e", 0.265, 0.0611, 0.75], ["Al", "2a", 0, 0, 0], ["Cr", "2d", 0.5, 0, 0.5], ["O", "4e", 0.1481, 0.0293, 0.2442], ["O", "4e", 0.2447, 0.7068, 0.051], ["O", "4e", 0.3443, 0.1963, 0.049]], "relaxed_in": "r²SCAN+U (U = 1 eV on Cr)", "starting_structure": "a calculated one from the Open Quantum Materials Database"}, "ground_state": {"method": "r²SCAN+U", "program": "dft", "energy_above_hull_meV_per_atom": 3, "magnetic_order": "antiferromagnetic", "kind_of_order_is_decided_in_this_method": false}, "notes_on_the_results": {"notes": ["They are fitted to E = −Σ J e·e over pairs of unit vectors, so a positive J favours parallel spins. There are 7 couplings, out to 9.1 Å, which take in those of longer bonds. Of the couplings, 2 are too small to tell from none, and taken as none. The fit has no separate term for 4 bonds within that reach, the shortest at 7.53 Å, so their couplings are either missing or taken in by others. The fit misses the energies by 0.00 meV per spin, where those energies span 0.93 meV per spin.", "All of one atom's couplings add up to: Cr +0.92 meV. In such a sum each counts as positive where it favours this order. In the model, parallel spins lie 0.38 meV per spin above this order, with the structure held.", "Cooled in UppASD, the model ends in a spiral or canted state, under 0.01 meV per spin below this order. That gain is 0.8% of the cooled state's energy. In that state the Cr–Cr pairs at 5.30 Å that are opposed in this order have a mean cosine of +0.31, and the Cr–Cr pairs at 5.30 Å that are parallel in this order have a mean cosine of −0.18. The gain is under twice what the fit misses its own energies by, so it doesn't show which state is really lower.", "In a classical Monte Carlo (UppASD) the cooled state orders at 1.8 K, against 3.5 K in mean field. Since that state isn't the collinear order that was calculated, only the mean-field figure, which is nearly the same for both, is given as a value. In one direction the order has next to no stiffness, so the Monte Carlo's figure depends much on the shape of the sample that was simulated, and isn't given as a value.", "The remaining notes are on the crystal's structure and ground state.", "The magnetic order is undecided, since the lowest states are too close to rank with confidence.", "The gap depends on the order: in r²SCAN+U and on the same k-points, another state, with a net moment of 3.0 μB per formula unit, has a gap that is 0.23 eV narrower."]}, "run_times": {"this_property": ["r²SCAN+U single point, 17 runs (spin-polarised): from 7 s (20 atoms, 48 k-points) to 24 s (40 atoms, 24 k-points) on 16 vCPUs (AMD EPYC), summing to 4.5 min.", "r²SCAN+U single point (20 atoms, 48 k-points, spin-polarised): 23 s on 4 vCPUs (AMD EPYC).", "UppASD, classical Heisenberg Monte Carlo temperature scan with the model's ground state (4 spins and 28 couplings per cell, supercells of some thousands of spins): 1.9 min on 16 vCPUs (AMD EPYC).", "Together these used 1.7 vCPU-hours."]}}